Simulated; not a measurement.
{"formula": "C13H17BrO5S", "space_group": "P2_1", "property": "orbital make-up of the electronic states", "method": {"name": "r²SCAN+rVV10, with Löwdin's projections of the states", "program": "our DFT code", "known_error": "In our tests on 61 crystals, our DFT code and VASP agreed within 0.05 eV on a centre and 1 point on a share nine times in ten, but another choice of orbitals often changes a share by 10 to 60% of itself, and typically moves a centre by 0.1 eV, or by 0.3 for an early metal's d and 0.7 for a metal's p."}, "notes": ["Our DFT code projects the states on free atoms' orbitals, made orthogonal by Löwdin's method, and our own script averages over energy, so counts and shares are approximate.", "A shell's centre is the mean energy of the middle 80% of its filled states, over all its element's atoms, and its marks are the means around their 10% and 90% points. Its count includes its share of the bonds, so a formally empty shell has one too.", "Energies are from the valence-band top, and states are counted down to −12 eV. A shell may have gaps between its marks, so its centre is a mean and needn't be a level. Weight in a distant band can pull a mark far out, and the centre too.", "The shares of the highest filled and the lowest empty state are means over any states that are degenerate with them. Those within 0.3 eV can differ, since a flatter band nearby can outweigh that state.", "The rest of the states lies in shells that aren't named, such as most elements' outer s, or in no orbital, as between the atoms.", "These states are calculated without spin–orbit coupling, which would split Br 4p.", "The remaining notes are on the crystal's structure and ground state.", "In a crystal of molecules, the gap in r²SCAN+rVV10 was typically 35 to 45% narrower than by G₀W₀ in our tests."], "caution": "Some of these results are doubtful; see the notes after them.", "structure": {"cell": {"a": 10.219, "b": 6.939, "c": 10.483, "beta": 103.7}, "sites": [["C", "2a", 0.0463, 0, 0.0738], ["C", "2a", 0.0926, 0.9884, 0.209], ["C", "2a", 0.1263, 0.2799, 0.5345], ["C", "2a", 0.1279, 0.93, 0.9952], ["C", "2a", 0.2174, 0.9064, 0.2636], ["C", "2a", 0.2518, 0.8435, 0.0478], ["C", "2a", 0.2593, 0.3766, 0.596], ["C", "2a", 0.2693, 0.5736, 0.5369], ["C", "2a", 0.2958, 0.8321, 0.1834], ["C", "2a", 0.2801, 0.2053, 0.8194], ["C", "2a", 0.2944, 0.3899, 0.7454], ["C", "2a", 0.3704, 0.3416, 0.1717], ["C", "2a", 0.3623, 0.223, 0.9607], ["H", "2a", 0.0304, 0.0434, 0.2712], ["H", "2a", 0.0514, 0.5605, 0.971], ["H", "2a", 0.0453, 0.357, 0.565], ["H", "2a", 0.1076, 0.2874, 0.428], ["H", "2a", 0.1235, 0.13, 0.5647], ["H", "2a", 0.1901, 0.6651, 0.5588], ["H", "2a", 0.2542, 0.9004, 0.3693], ["H", "2a", 0.2286, 0.499, 0.7731], ["H", "2a", 0.2541, 0.5639, 0.4307], ["H", "2a", 0.2984, 0.4048, 0.2207], ["H", "2a", 0.3131, 0.7873, -0.015], ["H", "2a", 0.3179, 0.0807, 0.7755], ["H", "2a", 0.366, 0.6422, 0.5789], ["H", "2a", 0.3919, 0.7656, 0.2266], ["H", "2a", 0.4046, 0.202, 0.2141], ["H", "2a", 0.3972, 0.4443, 0.7796], ["H", "2a", 0.4558, 0.4368, 0.1748], ["O", "2a", 0.0632, 0.4944, 0.2155], ["O", "2a", 0.1376, 0.1808, 0.8111], ["O", "2a", 0.1472, 0.8349, 0.7595], ["O", "2a", 0.2972, 0.3167, 0.0366], ["O", "2a", 0.4765, 0.1626, -0.0055], ["S", "2a", 0.0795, 0.9698, 0.826], ["Br", "2a", 0.4035, 0.2103, 0.5462]], "relaxed_in": "r²SCAN+rVV10", "starting_structure": "a measured one from the Crystallography Open Database"}, "values": {"filled_shells": {"C 2p": {"electrons_per_atom": 2.9, "centre_eV": -4.21, "lower_mark_eV": -8.6, "upper_mark_eV": -0.9}, "H 1s": {"electrons_per_atom": 0.7, "centre_eV": -4.7, "lower_mark_eV": -9.9, "upper_mark_eV": -2.1}, "O 2p": {"electrons_per_atom": 4.6, "centre_eV": -3.36, "lower_mark_eV": -7.2, "upper_mark_eV": -1.0}, "S 3p": {"electrons_per_atom": 1.5, "centre_eV": -6.87, "lower_mark_eV": -10.3, "upper_mark_eV": -3.4}, "Br 4p": {"electrons_per_atom": 5.2, "centre_eV": -0.84, "lower_mark_eV": -3.5, "upper_mark_eV": -0.3}}, "shares_within_0.3_eV_of_the_valence_band_top_percent": {"C 2p": 65, "Br 4p": 17, "O 2p": 16, "H 1s": 1, "the rest": 1}, "shares_within_0.3_eV_of_the_conduction_band_bottom_percent": {"C 2p": 77, "O 2p": 8, "S 3p": 6, "H 1s": 1, "the rest": 8}, "shares_of_the_highest_filled_state_percent": {"C 2p": 82, "O 2p": 12, "Br 4p": 4, "H 1s": 1, "the rest": 1}, "shares_of_the_lowest_empty_state_percent": {"C 2p": 76, "O 2p": 8, "S 3p": 7, "H 1s": 1, "the rest": 8}}, "ground_state": {"method": "r²SCAN+rVV10", "program": "our DFT code", "energy_above_hull_meV_per_atom": 203, "magnetic_order": "none"}, "notes_on_the_results": {"notes": ["What a shell has below the lowest energy that is counted, as in the 2s bands of N, O and F, is left out, so its count can be short. That limit may run through a band here, so the marks and centres of S 3p may depend on it."]}, "run_times": {"this_property": ["Our DFT code, r²SCAN+rVV10 single point with density of states (74 atoms, 36 k-points, 288-point k-mesh for the density of states): 8.6 min on 16 vCPUs (Intel Xeon)."]}}